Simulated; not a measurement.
{"formula": "ScRhP", "space_group": "Pnma", "property": "relaxed structure and formation energy", "method": {"name": "r²SCAN", "program": "dft", "known_error": "On compounds other than oxides and halides in our tests, it missed measured formation enthalpies by 0.06 eV per atom and volumes by 1.6% on average. Its competing phases and elements may have used one too. Put on one zero, their energies agreed within 0.13 meV per atom in nine of ten, but about one magnetic run in fifty ended in another state."}, "notes": ["A learned potential took the relaxation's first steps, and DFT finished it. No distortion of lower symmetry was looked for, except any that an order of spins or orbitals brings, so the crystal may be unstable against one.", "The hull is built from a list of measured and predicted phases of these elements, in the same method. Most of those were relaxed by a learned potential and then loosely by DFT, which in a few left the potential's cell as it was.", "In our tests the cohesive energies of 22 transition metals missed by 0.4 eV per atom on average, and a compound carries its elements' errors in proportion.", "The states at the Fermi level are averaged over about 0.1 eV.", "The formation energy is relative to hcp Sc (ferromagnetic in r²SCAN, unlike the real metal; the moments lower that metal by about 40 meV per Sc atom), fcc Rh and black P (measured enthalpies usually start from red P or else from white P, which lies higher)."], "values": {"formation_energy_eV_per_atom": -1.396, "energy_above_hull_meV_per_atom": 0, "cohesive_energy_eV_per_atom": 5.68, "band_gap_eV": 0.0, "states_at_fermi_level_per_eV_per_atom": 0.64, "unenhanced_sommerfeld_coefficient_mJ_per_K2_per_mol_of_atoms": 1.51, "density_g_per_cm3": 6.56, "volume_Å3_per_atom": 15.09, "magnetic_order": "none", "dimensions_of_bonding": 3, "is_polar": false, "nearest_neighbours_Å": {"Rh–P": 2.4, "Sc–P": 2.7}, "neighbours": {"Sc": "5 P (1 at 2.70 and 4 at 2.74 Å), 6 Rh at 2.89 to 2.99 Å and 4 Sc (2 at 3.29 and 2 at 3.37 Å) [1 more P at 3.62 Å]", "Rh": "4 P (2 at 2.40, 1 at 2.44 and 1 at 2.50 Å), 2 Rh at 2.89 Å and 6 Sc at 2.89 to 2.99 Å [RhP₄ tetrahedron, angles 98 to 118°]", "P": "4 Rh (2 at 2.40, 1 at 2.44 and 1 at 2.50 Å) and 5 Sc (1 at 2.70 and 4 at 2.74 Å)"}, "lowest_mixture_of_other_formulas": [{"formula": "Sc3Rh7P4", "space_group": "C2/m", "share_of_atoms": 0.583, "formation_energy_eV_per_atom": -1.153, "structure_is_from": "Alexandria"}, {"formula": "ScP", "space_group": "Fm-3m", "share_of_atoms": 0.333, "formation_energy_eV_per_atom": -1.693, "structure_is_from": "the Materials Project"}, {"formula": "ScRh", "space_group": "Pm-3m", "share_of_atoms": 0.083, "formation_energy_eV_per_atom": -1.075, "structure_is_from": "the Materials Project"}], "energy_above_that_mixture_meV_per_atom": -70}, "structure": {"cell": {"a": 6.426, "b": 3.855, "c": 7.308}, "sites": [["Sc", "4c", 0.0272, 0.25, 0.1809], ["Rh", "4c", 0.1526, 0.25, 0.5609], ["P", "4c", 0.269, 0.25, 0.8785]], "relaxed_in": "r²SCAN", "before_relaxation": {"source": "a calculated one, made by putting other elements into a structure from the Materials Project or the Crystallography Open Database and relaxing it with the learned potential PET-OMat", "space_group": "Pnma", "cell": {"a": 6.427, "b": 3.867, "c": 7.362}, "sites": [["Sc", "4c", 0.0237, 0.25, 0.1818], ["Rh", "4c", 0.1519, 0.25, 0.5628], ["P", "4c", 0.2686, 0.25, 0.8788]]}}, "notes_on_the_results": {"notes": ["Through its 5 P, Sc shares edges with 6 Sc and 6 Rh, and corners with 8 Sc (Sc–P–Sc 135 to 138°) and 8 Rh. Through its 4 P, Rh shares edges with 6 Sc and 2 Rh, and corners with 8 Sc and 8 Rh (Rh–P–Rh 107 to 126°).", "Another structure of this formula, one built by analogy with a form of ScIrP, in space group P-62m, lies 7 meV per atom above the crystal.", "The relaxed crystal is itself among the listed phases, one built by analogy with a form of ScCoP.", "No lower state came from starting with parallel or opposed spins."]}, "run_times": {"relaxation_and_ground_state": ["r²SCAN single point, 8 runs (12 atoms): from 12 s (200 k-points, light settings) to 51 s (200 k-points, spin-polarised, light settings) on 4 vCPUs (AMD EPYC), summing to 3.5 min.", "r²SCAN single point, 4 runs: from 9 s (12 atoms, 500 k-points) to 23 s (24 atoms, 96 k-points, spin-polarised, light settings) on 16 vCPUs, summing to 62 s.", "r²SCAN relaxation (12 atoms, 224 k-points, 6 steps): 19 s on 16 vCPUs (AMD EPYC).", "r²SCAN single point with band energies (12 atoms, 240 k-points, bands at 220 k-points): 16 s on 16 vCPUs (AMD EPYC).", "Together these used 40 vCPU-minutes."]}}